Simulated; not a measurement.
{"formula": "TiP2O7", "space_group": "Pa-3", "property": "Seebeck coefficient against doping and temperature", "of": {"carriers": "holes"}, "method": {"name": "Boltzmann equation at a constant relaxation time, on HSE06's bands with spin–orbit coupling, as our own script fitted them to its levels and r²SCAN's", "program": "The DFT code and BoltzTraP2 26.3.1", "known_error": "In our only tests with gaps over 1 eV in r²SCAN, on three oxides and TiCoSb, whose gaps reach 2.2 eV, it fell short of all 14 measured coefficients, typically by a third. Our checks add no k-points between the lines that a note describes, so a value can occasionally be off by several times what they show, above all where many bands cross near an edge, as in a supercell."}, "notes": ["Each mass is that of one parabolic band with as many holes and the same conductivity or Seebeck coefficient.", "While one sign of carrier conducts, the coefficient depends on how the relaxation time changes with energy, and not on its length. The second set of values has scattering in proportion to the density of states, which in doped crystals missed measurements by more, nearly always falling short, and sometimes had the wrong sign.", "Doping only moves the Fermi level in the static crystal's bands, which is crude at 10²¹ per cm³. Phonon drag and polarons are left out, and whether the crystal can be so doped or so heated isn't calculated.", "The remaining notes are on the crystal's structure and ground state.", "A real form can lie above another if it is made at high pressure or temperature. DFT can also misrank two forms, as r²SCAN puts rutile above anatase, and hcp Co above bcc.", "In a wide-gap oxide of Ti, V, Nb, Ta, Mo or W, the gap in r²SCAN is typically 0 to 15% below the measured edge of absorption, by our tests."], "caution": "Some of these results are doubtful; see the notes after them.", "structure": {"cell": {"a": 8.142}, "sites": [["Ti", "4a", 0, 0, 0], ["P", "8c", 0.3883, 0.3883, 0.3883], ["O", "4b", 0.5, 0.5, 0.5], ["O", "24d", 0.0583, 0.7129, 0.4147]], "relaxed_in": "r²SCAN", "starting_structure": "a calculated one from the Materials Project"}, "values": {"net_doping_per_cm3": [1e+18, 1e+19, 1e+20, 1e+21], "seebeck_coefficient_microvolt_per_K": {"300 K": [805, 606, 408, 208], "600 K": [842, 644, 445, 245], "900 K": [873, 674, 476, 277]}, "seebeck_coefficient_with_scattering_by_density_of_states_microvolt_per_K": {"300 K": [818, 619, 421, 226], "600 K": [872, 674, 475, 277], "900 K": [900, 702, 503, 304]}, "conductivity_over_relaxation_time_1e18_per_ohm_m_s": {"300 K": [0.0028, 0.028, 0.28, 2.6], "600 K": [0.0019, 0.019, 0.19, 1.8], "900 K": [0.0015, 0.015, 0.15, 1.5]}, "fermi_level_below_the_valence_band_top_eV": {"300 K": [-0.2, -0.14, -0.08, -0.02], "600 K": [-0.44, -0.32, -0.2, -0.07], "900 K": [-0.68, -0.5, -0.32, -0.14]}, "conductivity_mass_in_electron_masses": {"300 K": [10, 10, 10, 11], "600 K": [15, 15, 15, 15], "900 K": [18, 18, 18, 19]}, "seebeck_mass_in_electron_masses": {"300 K": [11, 11, 11, 10], "600 K": [7.4, 7.4, 7.4, 7.0], "900 K": [6.3, 6.3, 6.3, 6.1]}, "highest_power_factor_over_relaxation_time_1e10_W_per_m_K2_s": {"300 K": 11, "600 K": 11, "900 K": 11}, "doping_at_that_power_factor_per_cm3": {"300 K": 1e+21, "600 K": 1e+21, "900 K": 1e+21}, "seebeck_coefficient_at_that_power_factor_microvolt_per_K": {"300 K": 208, "600 K": 245, "900 K": 277}, "gap_of_these_bands_eV": 4.56}, "ground_state": {"method": "r²SCAN", "program": "dft", "energy_above_hull_meV_per_atom": 26, "magnetic_order": "none"}, "notes_on_the_results": {"notes": ["The holes are so heavy that they may hop rather than move in bands, which the calculation assumes.", "The bands are r²SCAN's, corrected by a fit to HSE06's own levels at 24 k-points. Near the edges the fit misses a point that is left out of it by about 1 meV, on average.", "The bands have a gap of 4.56 eV, against a gap of 3.29 eV in r²SCAN with spin–orbit coupling.", "Within 0.3 eV of their top, the valence bands have maxima at X (3 valleys, shared by 2 bands), at a point near k = (0.19, 0.19, 0.19) (one valley, 0.04 eV lower), at M (3 valleys, 0.11 eV lower), at a point near k = (0.5, 0.29, 0) (one valley, 0.22 eV lower) and further off at other points. Here k is in the reciprocal axes of the conventional cell. Valleys with a barrier of under 15 meV between them count as one. Where two bands cross, the interpolation can make the crossing look like a valley.", "The sums count the calculated bands' states within 1.2 eV of the band edges, with BoltzTraP2's limit on the Fermi function's argument (fd._FD_XMAX) set to 60. For the second set, our script finds the mean squared velocity at each energy in bins of 0.005 meV, on up to eight randomly shifted k-meshes.", "BoltzTraP2 interpolated the bands from 126 k-points that symmetry leaves distinct, and misses further points near the edges by about 1 meV. The crystal's lattice planes lie up to 8.1 Å apart, so each k-point near a band edge was put on a line of 20 across the zone, at right angles to those planes. As a check, the sums were repeated with lines of half as many, with other random shifts. That changes the given tables of Seebeck coefficients and conductivities by 5% or less, with a coefficient's size taken as at least 86 μV/K and at most 500.", "The highest power factor is sought among the dopings of 10¹⁷ to 10²¹ per cm³ that give the coefficient the carriers' own sign, and leave the Fermi level within 0.5 eV of the gap. At 300, 600 and 900 K it is still rising at one of those limits.", "The remaining notes are on the crystal's structure and ground state.", "The crystal lies 26 meV per atom above another structure of this formula, one built by analogy with a form of TiAs₂O₇, in space group P2_1/c."]}, "run_times": {"this_property": ["r²SCAN+SOC single point with band energies, 3 runs (40 atoms, 3×3×3 k-mesh): from 11 s (bands at 4 k-points) to 54 s (bands at 42 k-points) on 16 vCPUs (AMD EPYC), summing to 91 s.", "Gaussian-process model of a hybrid's correction to the bands, 3 runs: 1 s each on 4 vCPUs (Intel Xeon), summing to 3 s.", "HSE06+SOC single point with band energies, 4 runs (40 atoms, 2×2×2 k-mesh, light settings): from 63 s (bands at 2 k-points) to 86 s (bands at 6 k-points) on 32 vCPUs (AMD EPYC), summing to 5.0 min.", "r²SCAN+SOC single point with band energies, 2 runs (40 atoms, 3×3×3 k-mesh): 89 s (bands at 55 k-points) and 1.9 min (bands at 56 k-points) on 16 vCPUs (Intel Xeon).", "BoltzTraP2, band interpolation and Boltzmann transport, 2 runs (40 atoms): 23 s (30 bands, 56 irreducible k-points) and 28 s (31 bands, 126 irreducible k-points) on 4 vCPUs (AMD EPYC).", "BoltzTraP2, band interpolation and search for valleys (40 atoms, 31 bands, 21 irreducible k-points): 3 s on 4 vCPUs (AMD EPYC).", "Together these used 4.0 vCPU-hours."]}}